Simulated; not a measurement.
{"formula": "Gd2SiO4Te", "space_group": "Pbcm", "property": "phonon spectrum", "method": {"name": "harmonic phonons by finite displacements in r²SCAN", "program": "The DFT code for the forces and phonopy 4.13 for the interpolation, with our own scripts for the force constants and sums", "known_error": "In our tests of r²SCAN on magnetic insulators, mostly with a U, the highest optical frequency at Γ, without any longitudinal shift, was typically 1% from the measured one and at worst 35% (17 crystals), and the entropy, which lacks the spins' part, up to 22% too low (4)."}, "notes": ["The force constants are from frozen waves at 8 distinct wavevectors, on a superlattice that is at least 12 Å across.", "The LO–TO splitting is from Born charges and ε∞ found by perturbation theory with PBEsol, on the crystal as relaxed in PBEsol, so the longitudinal modes and the highest frequency are less sure than the rest.", "The optical frequencies at Γ are without the shift of the longitudinal modes.", "The sums over the modes are given whether or not the crystal survives to each temperature, and leave out anharmonicity, thermal expansion and the spins' part.", "An instability between the calculated wavevectors could be missed, as could a weak one to a uniform strain.", "The Debye temperature is that of a Debye spectrum with the same mean frequency, and can lie far from the usual one, which rests on the sound waves.", "The dispersion's lines are in the reciprocal axes of the conventional cell, and run from Γ up to the wave that doubles the primitive cell. A point with * is interpolated, which is least sure for the lowest branches, and can make a real mode imaginary. At ζ = 0 the longitudinal modes have their shift for that direction. Only the lowest and the highest modes are listed, and … stands for the rest.", "Wavevectors q are in the reciprocal axes of the conventional cell.", "The values leave out spin–orbit coupling.", "The remaining notes are on the crystal's structure and ground state.", "The gap in r²SCAN is typically 20 to 30% too narrow, by our tests.", "With spin–orbit coupling a gap in r²SCAN is usually too narrow, so it needn't be nearer the real one than the gap without.", "r²SCAN can choose the wrong magnetic order, or give one to a crystal that really has none."], "caution": "The crystal's structure or ground state is in some doubt; see the notes after the results.", "structure": {"cell": {"a": 6.189, "b": 7.077, "c": 11.11}, "sites": [["Gd", "4c", 0.1109, 0.25, 0], ["Gd", "4d", 0.3889, 0.5345, 0.25], ["Si", "4c", 0.6127, 0.25, 0], ["O", "8e", 0.2296, 0.5736, 0.034], ["O", "8e", 0.4483, 0.2342, 0.6164], ["Te", "4d", 0.0943, 0.911, 0.25]], "relaxed_in": "r²SCAN", "starting_structure": "a measured one from the Crystallography Open Database"}, "values": {"has_imaginary_modes": false, "highest_frequency_cm-1": 970, "optical_frequencies_at_gamma_cm-1": [38, 49, 53, 57, 64, 77, 82, 88, 94, 98, 102, 102, 102, 103, 105, 105, 106, 112, 114, 114, 114, 116, 117, 120, 129, 136, 136, 138, 139, 142, 153, 155, 165, 194, 200, 208, 217, 219, 226, 232, 233, 233, 240, 245, 259, 264, 266, 267, 272, 274, 292, 293, 295, 306, 323, 345, 349, 351, 352, 363, 376, 412, 428, 435, 443, 447, 449, 485, 508, 508, 510, 517, 533, 545, 546, 546, 567, 805, 811, 817, 818, 821, 823, 836, 840, 905, 908, 912, 914, 916, 917, 919, 943], "highest_longitudinal_frequency_at_gamma_cm-1": 955, "frequencies_at_zone_boundary_cm-1": {"q = (0, 0, 1/2)": [37, 37, 40, 40, 50, 50, 64, 64, 74, 74, 93, 93, 96, 96, 100, 100, 103, 103, 106, 106, 110, 110, 115, 115, 126, 126, 135, 135, 136, 136, 140, 140, 143, 143, 160, 160, 197, 197, 211, 211, 226, 226, 233, 233, 242, 242, 260, 260, 270, 270, 276, 276, 281, 281, 294, 294, 314, 314, 348, 348, 353, 353, 370, 370, 434, 434, 438, 438, 446, 446, 495, 495, 512, 512, 534, 534, 546, 546, 558, 558, 815, 815, 819, 819, 828, 828, 837, 837, 909, 909, 915, 915, 917, 917, 938, 938], "q = (1/2, 0, 0)": [38, 43, 54, 63, 67, 69, 69, 72, 75, 85, 88, 88, 90, 97, 102, 106, 106, 114, 116, 116, 116, 118, 118, 123, 125, 135, 135, 137, 138, 139, 144, 152, 154, 173, 174, 178, 193, 198, 203, 210, 213, 226, 229, 248, 249, 250, 252, 256, 257, 257, 272, 282, 287, 288, 291, 303, 308, 326, 345, 348, 350, 351, 353, 358, 412, 417, 421, 432, 435, 467, 468, 494, 510, 517, 519, 543, 548, 566, 567, 569, 805, 811, 817, 818, 823, 826, 832, 834, 895, 906, 910, 912, 914, 924, 929, 970], "q = (1/2, 0, 1/2)": [43, 43, 62, 62, 67, 67, 78, 78, 79, 79, 88, 88, 100, 100, 103, 103, 107, 107, 110, 110, 118, 118, 124, 124, 130, 130, 137, 137, 142, 142, 143, 143, 164, 164, 170, 170, 196, 196, 206, 206, 221, 221, 238, 238, 251, 251, 254, 254, 265, 265, 273, 273, 285, 285, 294, 294, 316, 316, 348, 348, 352, 352, 354, 354, 419, 419, 422, 422, 453, 453, 480, 480, 514, 514, 532, 532, 557, 557, 568, 568, 814, 814, 817, 817, 824, 824, 828, 828, 900, 900, 911, 911, 920, 920, 945, 945], "q = (0, 1/2, 0)": [49, 49, 64, 64, 73, 73, 80, 80, 81, 81, 86, 86, 90, 90, 93, 93, 100, 100, 102, 102, 106, 106, 119, 119, 120, 120, 125, 125, 136, 136, 145, 145, 146, 146, 148, 148, 213, 213, 225, 225, 227, 227, 235, 235, 243, 243, 243, 243, 266, 266, 274, 274, 288, 288, 295, 295, 305, 305, 327, 327, 356, 356, 364, 364, 430, 430, 447, 447, 463, 463, 488, 488, 507, 507, 527, 527, 545, 545, 558, 558, 813, 813, 815, 815, 821, 821, 848, 848, 901, 901, 908, 908, 923, 923, 942, 942], "q = (0, 1/2, 1/2)": [57, 57, 57, 57, 70, 70, 70, 70, 82, 82, 82, 82, 93, 93, 93, 93, 106, 106, 106, 106, 113, 113, 113, 113, 126, 126, 126, 126, 137, 137, 137, 137, 148, 148, 148, 148, 221, 221, 221, 221, 231, 231, 231, 231, 240, 240, 240, 240, 268, 268, 268, 268, 290, 290, 290, 290, 317, 317, 317, 317, 362, 362, 362, 362, 437, 437, 437, 437, 476, 476, 476, 476, 519, 519, 519, 519, 552, 552, 552, 552, 816, 816, 816, 816, 832, 832, 832, 832, 905, 905, 905, 905, 933, 933, 933, 933], "q = (1/2, 1/2, 0)": [60, 60, 63, 63, 74, 74, 83, 83, 88, 88, 91, 91, 93, 93, 97, 97, 100, 100, 110, 110, 113, 113, 126, 126, 130, 130, 138, 138, 141, 141, 149, 149, 165, 165, 171, 171, 200, 200, 213, 213, 224, 224, 230, 230, 243, 243, 253, 253, 264, 264, 271, 271, 293, 293, 299, 299, 305, 305, 326, 326, 346, 346, 354, 354, 426, 426, 439, 439, 451, 451, 474, 474, 513, 513, 543, 543, 553, 553, 562, 562, 813, 813, 814, 814, 823, 823, 837, 837, 896, 896, 903, 903, 931, 931, 944, 944], "q = (1/2, 1/2, 1/2)": [60, 60, 60, 60, 80, 80, 80, 80, 93, 93, 93, 93, 96, 96, 96, 96, 101, 101, 101, 101, 118, 118, 118, 118, 136, 136, 136, 136, 145, 145, 145, 145, 169, 169, 169, 169, 205, 205, 205, 205, 227, 227, 227, 227, 249, 249, 249, 249, 268, 268, 268, 268, 295, 295, 295, 295, 316, 316, 316, 316, 350, 350, 350, 350, 433, 433, 433, 433, 462, 462, 462, 462, 528, 528, 528, 528, 558, 558, 558, 558, 816, 816, 816, 816, 828, 828, 828, 828, 900, 900, 900, 900, 937, 937, 937, 937]}, "dispersion_cm-1": {"(ζ, 0, 0)": {"ζ = 0": [0, 0, 0, 38, 49, 53, 57, 64, 77, 82, 88, 94, 98, 102, 102, 102, 103, "…", 914, 916, 919, 943, 955], "ζ = 1/4*": [33, 36, 40, 45, 55, 61, 70, 71, 79, 87, 89, 92, 92, 95, 99, "…", 915, 916, 923, 932, 963], "ζ = 1/2": [38, 43, 54, 63, 67, 69, 69, 72, 75, 85, 88, 88, 90, 97, 102, 105, "…", 912, 914, 924, 929, 970]}, "(0, ζ, 0)": {"ζ = 0": [0, 0, 0, 38, 49, 57, 64, 66, 77, 82, 88, 94, 98, 102, 102, 102, 103, "…", 914, 916, 917, 919, 952], "ζ = 1/4*": [30, 34, 51, 56, 57, 66, 68, 73, 77, 82, 89, 92, 94, 96, 99, "…", 912, 915, 923, 932, 947], "ζ = 1/2": [49, 49, 64, 64, 73, 73, 80, 80, 81, 81, 86, 86, 90, 90, 93, 93, 100, 100, 102, 102, 106, 106, 119, 119, 120, 120, 125, 125, 136, 136, "…", 848, 848, 901, 901, 908, 908, 923, 923, 942, 942]}, "(0, 0, ζ)": {"ζ = 0": [0, 0, 0, 48, 49, 53, 57, 64, 77, 82, 88, 94, 98, 102, 102, 103, 105, "…", 916, 917, 919, 926, 943], "ζ = 1/4*": [20, 20, 35, 47, 53, 55, 58, 58, 69, 90, 92, 93, 95, 95, 101, "…", 916, 916, 918, 931, 942], "ζ = 1/2": [37, 37, 40, 40, 50, 50, 64, 64, 74, 74, 93, 93, 96, 96, 100, 100, 103, 103, 106, 106, 110, 110, 115, 115, 126, 126, 135, 135, 135, 135, "…", 837, 837, 909, 909, 915, 915, 917, 917, 938, 938]}}, "density_of_states": {"bin_width_cm-1": 50, "percent_of_modes": [2, 14, 18, 4, 10, 10, 5, 4, 5, 3, 5, 3, 0, 0, 0, 0, 8, 1, 7, 0]}, "mean_frequency_cm-1": 348, "mean_frequency_by_element_cm-1": {"Gd": 116, "Si": 574, "O": 466, "Te": 111}, "debye_temperature_of_the_mean_frequency_K": 667, "widest_gap_cm-1": 236, "branch_groups": [{"branches": 36, "range_cm-1": [0, 178], "kinetic_energy_percent": {"Gd": 63, "Te": 32}}, {"branches": 28, "range_cm-1": [192, 376], "kinetic_energy_percent": {"O": 81, "Si": 13}}, {"branches": 16, "range_cm-1": [412, 569], "kinetic_energy_percent": {"O": 84, "Si": 16}}, {"branches": 8, "range_cm-1": [805, 859], "kinetic_energy_percent": {"O": 78, "Si": 22}}, {"branches": 8, "range_cm-1": [895, 970], "kinetic_energy_percent": {"O": 56, "Si": 44}}], "zero_point_energy_meV_per_atom": 64.7, "vibrational_free_energy_meV_per_atom": {"50 K": 64, "100 K": 62, "200 K": 49, "298 K": 28, "600 K": -72, "1000 K": -260}, "vibrational_entropy_J_per_K_mol_atoms": {"50 K": 2.5, "100 K": 7.7, "200 K": 16.8, "298 K": 23.9, "600 K": 38.8, "1000 K": 50.8}, "isochoric_heat_capacity_J_per_K_mol_atoms": {"50 K": 4.9, "100 K": 10.2, "200 K": 16.1, "298 K": 19.2, "600 K": 22.9, "1000 K": 24.1}, "isochoric_specific_heat_at_298_K_J_per_g_K": 0.287, "mean_on_site_force_constant_N_per_m": {"Gd": 155, "Si": 691, "O": 259, "Te": 106}, "rms_displacement_along_one_axis_at_298_K_Å": {"Gd": 0.078, "Si": 0.063, "O": 0.08, "Te": 0.084}, "rms_displacement_along_one_axis_at_0_K_Å": {"Gd": 0.033, "Si": 0.04, "O": 0.055, "Te": 0.037}, "rms_displacement_by_axis_at_298_K_Å": {"Gd": {"a": 0.069, "b": 0.077, "c": 0.087}, "Si": {"a": 0.06, "b": 0.066, "c": 0.064}, "O": {"a": 0.078, "b": 0.081, "c": 0.081}, "Te": {"a": 0.074, "b": 0.092, "c": 0.085}}}, "ground_state": {"method": "r²SCAN", "program": "dft", "energy_above_hull_meV_per_atom": 0, "magnetic_order": "antiferromagnetic"}, "notes_on_the_results": {"notes": ["The zone's boundary is listed only where a wave doubles the cell. The softest mode there has 62% of its kinetic energy on Gd and 25% on Te, and moves the atoms mostly along b. Gd moves furthest.", "The forces are those of its calculated antiferromagnetic order at 0 K.", "The remaining notes are on the crystal's structure and ground state.", "The ground state's band edges weren't searched for again with spin–orbit coupling, so its gap with that may be too wide."]}, "run_times": {"this_property": ["r²SCAN single point, 119 runs (spin-polarised): from 54 s (32 atoms, 64 k-points) to 4.4 min (64 atoms, 32 k-points) on 16 vCPUs (AMD EPYC), summing to 5.7 h.", "PBEsol single point (32 atoms, 24 k-points, spin-polarised): 41 s on 4 vCPUs (AMD EPYC).", "PBEsol single point, 2 runs (32 atoms, spin-polarised): 37 s (90 k-points) and 52 s (128 k-points) on 16 vCPUs (AMD EPYC).", "PBEsol relaxation (32 atoms, 36 k-points, spin-polarised, 7 steps): 46 s on 16 vCPUs (AMD EPYC).", "PBEsol single point with band energies, 4 runs (32 atoms, 90 k-points, spin-polarised): from 36 s (bands at 5 k-points) to 98 s (bands at 72 k-points) on 16 vCPUs (AMD EPYC), summing to 3.9 min.", "PBEsol DFPT permittivity and Born charges with their ground state (32 atoms, 90 k-points, further k-points of its own for the field's response, spin-polarised): 6.3 min on 16 vCPUs (AMD EPYC).", "phonopy, phonon spectrum and thermal properties from given force constants (32 atoms): 7 s on 4 vCPUs (AMD EPYC).", "phonopy, phonon density of states from given force constants (32 atoms): 3 s on 4 vCPUs (AMD EPYC).", "phonopy, phonon dispersion from given force constants (32 atoms): 2 s on 4 vCPUs (AMD EPYC).", "Together these used 94 vCPU-hours."]}}